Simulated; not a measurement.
{"formula": "La3Mg4Ga4", "space_group": "Immm", "property": "relaxed structure and formation energy", "method": {"name": "r²SCAN", "program": "dft", "known_error": "On alloys and other crystals with few anions or none in our tests, it missed measured formation enthalpies by 0.05 eV per atom and volumes by 1.5% on average. Its competing phases and elements may have used one too. Put on one zero, their energies agreed within 0.13 meV per atom in nine of ten, but about one magnetic run in fifty ended in another state."}, "notes": ["A learned potential took the relaxation's first steps, and DFT finished it. No distortion of lower symmetry was looked for, except any that an order of spins or orbitals brings, so the crystal may be unstable against one.", "The hull is built from a list of measured and predicted phases of these elements, in the same method. Most of those were relaxed by a learned potential and then loosely by DFT, which in a few left the potential's cell as it was.", "The states at the Fermi level are averaged over about 0.1 eV.", "A label such as La1 counts that element's sites, in the structure's order.", "The formation energy is relative to double hcp La, hcp Mg and α-Ga.", "Our list of phases has no other structure of this formula, so none was compared."], "values": {"formation_energy_eV_per_atom": -0.528, "energy_above_hull_meV_per_atom": 8, "cohesive_energy_eV_per_atom": 3.25, "band_gap_eV": 0.0, "states_at_fermi_level_per_eV_per_atom": 0.32, "unenhanced_sommerfeld_coefficient_mJ_per_K2_per_mol_of_atoms": 0.75, "density_g_per_cm3": 4.95, "volume_Å3_per_atom": 24.19, "magnetic_order": "none", "dimensions_of_bonding": 3, "is_polar": false, "nearest_neighbours_Å": {"Ga–Ga": 2.68, "Mg–Ga": 2.8, "La–Ga": 3.27}, "neighbours": {"La1": "6 Ga (4 at 3.32 and 2 at 3.35 Å) and 8 Mg at 3.81 Å", "La2": "6 Ga (4 at 3.27 and 2 at 3.39 Å), 6 Mg (4 at 3.33 and 2 at 3.50 Å) and 1 La at 3.75 Å", "Mg": "4 Ga (1 at 2.80, 2 at 2.83 and 1 at 2.84 Å), 1 Mg at 2.90 Å and 5 La (2 at 3.33, 1 at 3.50 and 2 at 3.81 Å) [2 more Mg at 3.45 Å]", "Ga1": "1 Ga at 2.68 Å, 2 Mg at 2.80 Å and 6 La (4 at 3.27 and 2 at 3.32 Å)", "Ga2": "6 Mg (4 at 2.83 and 2 at 2.84 Å) and 3 La (1 at 3.35 and 2 at 3.39 Å)"}, "lowest_mixture_of_other_formulas": [{"formula": "LaMgGa", "space_group": "P-62m", "share_of_atoms": 0.545, "formation_energy_eV_per_atom": -0.548, "structure_is_from": "the Materials Project"}, {"formula": "LaMg2Ga2", "space_group": "I4/mmm", "share_of_atoms": 0.455, "formation_energy_eV_per_atom": -0.523, "structure_is_from": "OQMD"}], "energy_above_that_mixture_meV_per_atom": 8}, "structure": {"cell": {"a": 4.645, "b": 7.434, "c": 15.411}, "sites": [["La", "2a", 0, 0, 0], ["La", "4j", 0.5, 0, 0.3783], ["Mg", "8l", 0, 0.3047, 0.3284], ["Ga", "4h", 0, 0.1802, 0.5], ["Ga", "4i", 0, 0, 0.2177]], "relaxed_in": "r²SCAN", "before_relaxation": {"source": "a calculated one from the Alexandria database", "space_group": "Immm", "cell": {"a": 4.656, "b": 7.473, "c": 15.405}, "sites": [["La", "2a", 0, 0, 0], ["La", "4j", 0.5, 0, 0.3781], ["Mg", "8l", 0, 0.3056, 0.329], ["Ga", "4h", 0, 0.1818, 0.5], ["Ga", "4i", 0, 0, 0.2187]]}}, "notes_on_the_results": {"notes": ["The relaxed crystal is itself among the listed phases, one from Alexandria.", "No moments survive from a start with parallel spins."]}, "run_times": {"relaxation_and_ground_state": ["The learned potential PET-MAD, first guess at the structure, which DFT may not use (11 atoms): 17 s on 4 vCPUs (AMD EPYC).", "r²SCAN single point, 3 runs (11 atoms): from 12 s (135 k-points, light settings) to 24 s (135 k-points, spin-polarised, light settings) on 4 vCPUs (AMD EPYC), summing to 55 s.", "r²SCAN single point (11 atoms, 432 k-points): 12 s on 16 vCPUs (AMD EPYC).", "r²SCAN relaxation, 2 runs (11 atoms): 11 s (135 k-points, 5 steps) and 15 s (432 k-points, 4 steps) on 16 vCPUs (AMD EPYC).", "r²SCAN single point with band energies (11 atoms, 200 k-points, bands at 175 k-points): 15 s on 16 vCPUs (AMD EPYC).", "Together these used 19 vCPU-minutes."]}}